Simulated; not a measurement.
{"formula": "ThPtAl", "space_group": "P-62m", "property": "optical response and colour of a metal", "method": {"name": "r²SCAN", "program": "dft", "known_error": "In our tests on 21 metals, its reflectance near 633 nm missed the measured one by 4 percentage points in the median, but by 19 to 28 in copper, TiN and AuAl₂, and in an earlier test by 38 in VN."}, "notes": ["The spectrum is that of independent particles, without local fields or spin–orbit coupling. The free electrons' damping isn't calculated, but taken as 0.1 eV. The transitions between bands are smeared by 0.1 eV, and their lifetimes, which would smooth peaks and dips, are left out.", "A reflectance is a flat surface's at normal incidence, and the colour is that of its mirror reflection in daylight. They and ε are means over polarisations. The film is free-standing and has that mean ε, and the sunlight is AM1.5G. The sphere is far smaller than the wavelength, and a value for a range is a mean over photon energy.", "The lowest plasmon is taken as the first energy at which ε₁ rises through zero with an ε₂ under 2, or under 5 if that zero is sharp. The strongest peak of energy loss can lie far higher. Over 8 eV ε₁ often grazes zero, so the plasmon can be many eV wide, and another zero could have counted. Its energy hasn't been tested against measurement."], "caution": "The crystal's structure or ground state is in some doubt; see the notes after the results.", "structure": {"cell": {"a": 7.296, "c": 4.172}, "sites": [["Th", "3f", 0.4209, 0, 0], ["Pt", "1a", 0, 0, 0], ["Pt", "2d", "1/3", "2/3", 0.5], ["Al", "3g", 0.7696, 0, 0.5]], "relaxed_in": "r²SCAN", "starting_structure": "a calculated one from the Materials Project"}, "values": {"unscreened_plasma_energy_of_free_electrons_eV": 2.77, "least_unscreened_plasma_energy_over_polarisations_eV": 2.35, "polarisation_of_plasmon_and_onset": "along c", "lowest_plasmon_eV": 15.22, "interband_onset_eV": null, "reflectance_percent": {"450 nm": 51, "550 nm": 56, "633 nm": 56, "650 nm": 58}, "permittivity_at_633_nm": {"ε1": -0.2, "ε2": 24}, "interband_ε2": {"0.5 eV": 49, "0.75 eV": 29, "1 eV": 31, "1.25 eV": 32, "1.5 eV": 34, "2 eV": 23, "3 eV": 13, "5 eV": 11}, "plasmonic_quality_−ε1/ε2_at_633_nm": 0.01, "colour_CIELAB": {"L*": 79, "a*": 0, "b*": 5, "C*": 5}, "sunlight_absorbed_by_an_opaque_piece_percent": 43, "daylight_through_a_10_nm_film_percent": 21, "width_of_hyperbolic_range_eV": 0.0, "absorption_of_a_small_sphere_in_water_um2_per_um3": {"400 to 700 nm": 15, "700 to 1350 nm": 3.9}, "mean_interband_ε2_from_800_to_2500_nm": 32}, "ground_state": {"method": "r²SCAN", "program": "dft", "energy_above_hull_meV_per_atom": 0, "magnetic_order": "none"}, "notes_on_the_results": {"notes": ["The free electrons' plasma energy is 2.77 eV (2.4 across c and 3.5 along c). The plasmon is given for light polarised along c, where the crystal conducts best. That polarisation's ε₁ first rises through zero at 0.88 eV, but with an ε₂ of 32 that is too damped to count as a plasmon. The lowest zero that is sharp, or has little loss, is the plasmon at 15.22 eV.", "Up to 8 eV, the mean ε₂ of the transitions between bands has a local peak of 11 at 5.7 eV. For light polarised along c, the ε₂ of the transitions between bands is already over 1 at 0.3 eV, the lowest energy that is looked at, so no onset is given. A clear window, in which it stays under 1 just above the plasmon, is looked for only where the plasmon lies under 5 eV.", "At 633 nm, by axis, ε is 0.26 + 26i across c and −1.1 + 19i along c. Depending on the polarisation, it reflects 58% across c and 54% along c, a contrast of 4 points.", "The absorption of a small sphere of it in water has no strong, clear peak between 0.5 and 5 eV, but rises to 41 μm² per μm³ by 5 eV. The sphere's plasmon needs ε₁ near −3.5 and a small ε₂.", "From 2.45 eV to 3.28 eV, ε₁ is negative for one polarisation and positive for another, and that is the widest of several such stretches. But to count as hyperbolic it has to be larger in size than ε₂ in both, and no such range is 0.05 eV wide. Within that stretch it comes nearest at 2.88 eV, where ε is −3.5 + 15i across c and 3.0 + 14i along c.", "The remaining notes are on the crystal's structure and ground state.", "Learned potentials relaxed some other structures of this formula and put them higher, and DFT didn't calculate them, so one may still be lower.", "Spin–orbit coupling takes the ground state's density of states at the Fermi level from 0.33 to 0.26 per eV per atom."]}, "run_times": {"this_property": ["r²SCAN single point with independent-particle optics (9 atoms, 396 k-points, 106 empty bands): 21 min on 4 vCPUs (AMD EPYC)."]}}